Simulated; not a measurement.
{"series": "The size of Pd on a site of Ta in metals", "what_changes": "the host", "about": "These values are gathered from the members' own records, and the series may have further members that aren't given here. A pair of members is compared in the methods that have both. The methods disagree on it if two put it in opposite orders, each by more than any stated margin, and it's otherwise too close to tell if one is within that margin. Signs are counted likewise. A percentage is null where the mean size is within the margin. Agreement between methods doesn't show that they're right.", "quantities": [{"quantity": "the relaxation volume, in Å³", "methods_and_checks": ["Plane-wave PAW DFT, from supercells' stresses, with each method on its own lattice. On about 4×4×4 k-points the main method (PBEsol, or RPBE in Fe, Co and Ni) missed 63 measured volumes of solutes and vacancies in elemental metals by just over 25% of their mean size on average, with every clear sign right, which narrowly fails a mark that was set beforehand. It was worst in iron and for both vacancies that were checked, whose contractions came out about twice the measured ones. No compound was checked. The series' departures from straight lines depend on the k-mesh, and are unsure."], "members": [{"member": "WC-type TaN", "PBEsol": 0.9, "r²SCAN": 1.2, "RPBE": 1.5}, {"member": "rock-salt TaC", "PBEsol": 1.0, "r²SCAN": 1.6, "RPBE": 1.7}], "agreement": {"margin": 0.7, "all methods": {"on_each_member's_sign": {"agree": 2, "disagree": 0}, "on_each_pair's_order": {"agree": 0, "disagree": 0, "too_close_to_tell": 1}}, "r²SCAN against PBEsol": {"on_each_member's_sign": {"agree": 2, "disagree": 0}, "on_each_pair's_order": {"agree": 0, "disagree": 0, "too_close_to_tell": 1}, "mean_difference": 0.45, "mean_absolute_difference_as_percent_of_the_mean_size": 47.4, "mean_absolute_difference_in_changes_between_members_as_percent_of_their_mean_size": null}, "RPBE against PBEsol": {"on_each_member's_sign": {"agree": 2, "disagree": 0}, "on_each_pair's_order": {"agree": 0, "disagree": 0, "too_close_to_tell": 1}, "mean_difference": 0.65, "mean_absolute_difference_as_percent_of_the_mean_size": 68.4, "mean_absolute_difference_in_changes_between_members_as_percent_of_their_mean_size": null}}}]}